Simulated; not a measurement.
{"property": "adsorption energy", "adsorbate": "MoF6", "adsorbate_name": "molybdenum hexafluoride", "adsorbate_formula": "F6Mo", "surface": "bare MgO(100)", "series": ["Adsorption of compounds of Mo on bare MgO(100), changing the ligands", "Adsorption of the compounds MF6 on bare MgO(100), changing the central atom M", "Adsorption of MoF6 on bare oxides, changing the oxide"], "definition": "The energy of the slab with one adsorbate, less those of the relaxed clean slab and the free adsorbate, so that a negative one means binding. It has no zero-point, thermal or spin–orbit term.", "method": "Plane-wave PAW DFT, with a dipole correction and Gaussian smearing of 0.01 eV, extrapolated to none. r²SCAN+rVV10 relaxed the slabs at a cutoff of 570 eV with the Γ point. rev-vdW-DF2, RPBE-D3, HSE06-D3 and ωB97M-V are self-consistent single points on those structures, at 510 eV (570 for ωB97M-V). D3 is the dftd3 library's, with zero damping for RPBE and Becke–Johnson damping for HSE06. The free adsorbate is in a box, at Γ. The DFT code's cutoffs are the middle of a smooth edge, and its single points have its search for lower electronic states. The slab's runs have no spin, and that with the adsorbate was tested for a magnetic state.", "slab": "The slab was cut from the bulk crystal, with 3 planes, of which the lowest is held. Its back is bare and relaxed. Its cell has 48 Mg and 48 O, and one adsorbate on one side, which is 0.71 per nm².", "search": "The learned potential PET-MAD with D3 and another learned potential proposed poses from 240 starts and 48 further moves. DFT took a few steps in 9 trials, and went on to relax 1. The search was for the whole molecule, and didn't look for its reactions, whose products may lie much lower. Starts were put in contact, so a barrier may lie between the gas and a structure here.", "known_errors": "Against 25 measured energies of small molecules on bare MgO, TiO₂ and ZnO, r²SCAN+rVV10 passed our check. It missed them by 0.12 eV on average (20% of their mean), always binding too strongly, and changes between like cases by 0.08 eV (23%). The other methods' errors in the energies were 9% in rev-vdW-DF2, 17% in RPBE-D3, 24% in HSE06-D3 and 19% in ωB97M-V. None of those adsorbates had F or Mo, so this case counts as unchecked. In 76 adsorptions of molecules on silicon and, less often, its oxide and nitride, mostly weak ones, the mean differences from our values corrected to CCSD(T) were 8% (0.05 eV) for r²SCAN+rVV10, 10% for rev-vdW-DF2, 12% for ωB97M-V, 15% for RPBE-D3 and 17% for HSE06-D3. In 70 random cases, two searches that were at least as thorough as this one differed by over 0.05 eV in five (by up to 1.2 eV, or about 50%), and in a sixth only one of them found a minimum with the molecule whole. So a lower structure is missed in a few per cent or more. In 25 cases, 1.3 to 2 times the area moved the energy by 0.02 eV on average (1%), and 0.19 at most. In 27 cases on nine crystalline faces, a slab half as thick again moved it by 0.01 eV on average (1%) and 0.08 at most, but on rutile TiO₂(110) the thickness moved it by up to 0.3 eV (12%).", "adsorption_energy_eV": {"r²SCAN+rVV10": -2.39, "rev-vdW-DF2": -1.86, "RPBE-D3": -1.88, "HSE06-D3": -2.36, "ωB97M-V": -2.2}, "agreement": "The 5 functionals agree on the sign. They span 0.53 eV, or 22% of r²SCAN+rVV10's value.", "in_r²SCAN+rVV10": {"geometry": {"about": "A bond here is a distance within 0.4 Å of the sum of two covalent radii, or 0.3 Å with H.", "binding": "Its Mo is bonded to 1 O of the surface; 4 of its F are each bonded to 1 Mg of the surface. Within the slab 1 Mg–O bond opened.", "bonds_to_the_surface": {"adsorbate Mo (which had bonds to 6 F) to surface O (which had bonds to 5 Mg)": {"ang": [1.92], "bond_index_ICOBI": [0.96]}, "adsorbate F (which had bonds to 1 Mo) to surface Mg (which had bonds to 5 O)": {"ang": [2.04, 2.04, 2.04, 2.04], "bond_index_ICOBI": [0.08, 0.08, 0.08, 0.08]}}, "height_of_its_lowest_F_over_the_outermost_Mg_and_O_ang": 2.07, "its_most_changed_bonds_free_and_adsorbed_ang": {"Mo–F": [[1.829, 1.938], [1.829, 1.937], [1.829, 1.937], [1.829, 1.937]]}, "largest_move_in_the_slab_but_for_H_ang": {"O": 0.51}, "shortest_distance_to_its_periodic_images_ang": 8.99}, "parts_of_the_energy_eV": {"straining_the_slab": 1.24, "straining_the_adsorbate": 2.2, "joining_the_two_in_those_shapes": -5.83}, "rVV10's_term_within_the_whole_eV": -0.36, "bader_charges_e": {"net_on_the_adsorbate's_atoms": -0.66, "at_its_closest_bonds_before_and_after": {"adsorbate Mo (which had bonds to 6 F)": [3.25, 3.12], "surface O (which had bonds to 5 Mg)": [-1.74, -1.32], "adsorbate F (which had bonds to 1 Mo)": [-0.54, -0.68], "surface Mg (which had bonds to 5 O)": [1.74, 1.75]}}, "dipole_of_the_free_adsorbate_debye": 0.0, "shift_of_the_vacuum_level_on_adsorption_eV": 1.04, "structure": {"about": "In Å, from the slab's nearest atom, with z along the outward normal.", "cell_ang": [[11.866, 0.0, 0.0], [0.0, 11.866, 0.0], [0.0, 0.0, 25.0]], "adsorbate": ["Mo 0.00 0.00 1.92", "F -1.44 -1.25 1.56", "F 0.00 1.16 3.37", "F 1.44 -1.25 1.56", "F 0.00 -1.16 3.37", "F 1.43 1.25 1.56", "F -1.43 1.25 1.56"], "nearest_atoms_of_the_slab": ["O 0.00 0.00 0.00", "Mg -1.58 -1.58 -0.45", "Mg 1.58 -1.58 -0.45", "Mg -1.58 1.58 -0.45", "Mg 1.58 1.58 -0.45", "O 2.98 0.00 -0.55", "O -2.98 0.00 -0.55", "O 0.00 2.97 -0.53", "O 0.00 -2.97 -0.53", "O -3.00 -3.00 -0.53", "O 3.00 -3.00 -0.53", "O -3.00 3.00 -0.53", "O 3.00 3.00 -0.53", "Mg -4.47 -1.49 -0.55", "Mg 4.47 -1.49 -0.55", "Mg -4.47 1.49 -0.55", "Mg 4.47 1.49 -0.55", "Mg -1.49 4.46 -0.55", "Mg -1.49 -4.46 -0.55", "Mg 1.48 4.46 -0.55", "Mg 1.48 -4.46 -0.55", "Mg 0.00 0.00 -2.71"]}}, "orbital_levels_from_the_vacuum_eV": {"about": "A thin slab's edges differ from a thick crystal's, and may be those of either face. An empty level within 1.2 eV of the vacuum is left out.", "r²SCAN+rVV10": {"clean_slab_over_the_whole_zone": {"highest_filled": -5.45, "lowest_empty": -1.36}, "free_adsorbate": {"highest_filled": -11.13, "lowest_empty": -6.26}, "with_the_adsorbate_on_the_mesh": {"highest_filled": -6.46, "lowest_empty": -5.7, "shares_of_those_on_the_adsorbate": [0.0, 0.96]}}, "HSE06": {"clean_slab_over_the_whole_zone": {"highest_filled": -6.1, "lowest_empty": -1.22}, "free_adsorbate": {"highest_filled": -12.32, "lowest_empty": -6.09}, "with_the_adsorbate_on_the_mesh": {"highest_filled": -7.11, "lowest_empty": -5.51, "shares_of_those_on_the_adsorbate": [0.0, 0.97]}}}, "runs_below": "They are those on the slab with its adsorbate, and any that ran out of memory. The references' had like inputs, and are left out with their warnings. The first steps were stopped after six on purpose, which the DFT code can call a failure.", "run_times": ["relaxations with a learned potential, and not DFT (103 atoms): 30 s on one shared H100.", "search for poses with the learned potential PET-MAD-S 1.6.0 and D3 (103 atoms): 803 s on 16 vCPUs (AMD EPYC).", "r²SCAN+rVV10 first steps from several poses in the DFT code, 3 runs (103 atoms): 79 to 276 s each on 8 vCPUs (AMD EPYC).", "r²SCAN+rVV10 single point (103 atoms): 411 s on 8 vCPUs (Intel Xeon).", "rev-vdW-DF2 and RPBE single points (103 atoms): 34 s on 8 vCPUs (AMD EPYC).", "HSE06 single point (103 atoms): 522 s on 8 vCPUs (Intel Xeon).", "ωB97M-V single point (103 atoms): 2,379 s on 8 vCPUs (Intel Xeon)."]}